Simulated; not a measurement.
{"formula": "Ba3P4O13", "space_group": "P1", "property": "orbital make-up of the electronic states", "method": {"name": "r²SCAN, with Löwdin's projections of the states", "program": "our DFT code", "known_error": "In our tests on 61 crystals, our DFT code and VASP agreed within 0.05 eV on a centre and 1 point on a share nine times in ten, but another choice of orbitals often changes a share by 10 to 60% of itself, and typically moves a centre by 0.1 eV, or by 0.3 for an early metal's d and 0.7 for a metal's p."}, "notes": ["Our DFT code projects the states on free atoms' orbitals, made orthogonal by Löwdin's method, and our own script averages over energy, so counts and shares are approximate.", "A shell's centre is the mean energy of the middle 80% of its filled states, over all its element's atoms, and its marks are the means around their 10% and 90% points. Its count includes its share of the bonds, so a formally empty shell has one too.", "What a shell has below the lowest energy that is counted, as in the 2s bands of N, O and F, is left out, so its count can be short.", "Energies are from the valence-band top, and states are counted down to −12 eV, or −17 for Ba 5p. A shell may have gaps between its marks, so its centre is a mean and needn't be a level. Weight in a distant band can pull a mark far out, and the centre too.", "The shares of the highest filled and the lowest empty state are means over any states that are degenerate with them. Those within 0.3 eV can differ, since a flatter band nearby can outweigh that state.", "The empty d shell of Ba is projected on for the shares, and not for the counts.", "The d shell of Ba is wide enough to take in part of the neighbours' states, so its weight in the filled states can be too high.", "These states are calculated without spin–orbit coupling, which would split Ba 5p.", "The remaining notes are on the crystal's structure and ground state.", "The gap in r²SCAN is typically 20 to 30% too narrow, by our tests."], "caution": "Some of these results are doubtful; see the notes after them.", "values": {"filled_shells": {"Ba 5p": {"electrons_per_atom": 5.9, "centre_eV": -9.93, "lower_mark_eV": -10.2, "upper_mark_eV": -8.4}, "P 3p": {"electrons_per_atom": 1.1, "centre_eV": -5.24, "lower_mark_eV": -9.7, "upper_mark_eV": -2.2}, "O 2p": {"electrons_per_atom": 5.1, "centre_eV": -2.58, "lower_mark_eV": -6.7, "upper_mark_eV": -0.4}}, "shares_within_0.3_eV_of_the_valence_band_top_percent": {"O 2p": 96, "Ba 5d": 2, "the rest": 2}, "shares_within_0.3_eV_of_the_conduction_band_bottom_percent": {"Ba 5d": 9, "O 2p": 3, "P 3p": 2, "the rest": 86}, "shares_of_the_highest_filled_state_percent": {"O 2p": 97, "Ba 5d": 1, "the rest": 1}, "shares_of_the_lowest_empty_state_percent": {"Ba 5d": 6, "O 2p": 2, "P 3p": 1, "the rest": 91}}, "structure": {"cell": {"a": 5.707, "b": 7.271, "c": 8.041, "alpha": 83.44, "beta": 75.96, "gamma": 70.61}, "sites": [["Ba", "1a", 0, 0, 0], ["Ba", "1a", 0.2882, 0.1737, 0.4493], ["Ba", "1a", 0.6488, 0.5931, 0.2227], ["P", "1a", 0.3073, 0.3934, 0.038], ["P", "1a", 0.6312, 0.7955, 0.762], ["P", "1a", 0.6443, 0.3769, 0.6998], ["P", "1a", 0.9709, 0.7796, 0.4226], ["O", "1a", 0.0354, 0.5618, 0.413], ["O", "1a", 0.1009, 0.2981, 0.1056], ["O", "1a", 0.1913, 0.8606, 0.3614], ["O", "1a", 0.2145, 0.6129, 0.0457], ["O", "1a", 0.3893, 0.9093, 0.7082], ["O", "1a", 0.4036, 0.3445, 0.8337], ["O", "1a", 0.5375, 0.2961, 0.1185], ["O", "1a", 0.5802, 0.4002, 0.5276], ["O", "1a", 0.6516, 0.8365, 0.9357], ["O", "1a", 0.6738, 0.5669, 0.7627], ["O", "1a", 0.7497, 0.8933, 0.3371], ["O", "1a", 0.871, 0.8255, 0.6281], ["O", "1a", 0.8818, 0.2176, 0.7213]], "relaxed_in": "r²SCAN", "starting_structure": "a calculated one from the Materials Project"}, "ground_state": {"method": "r²SCAN", "program": "our DFT code", "energy_above_hull_meV_per_atom": 2, "magnetic_order": "none"}, "notes_on_the_results": {"notes": ["The highest energy at which Ba 5p holds most of the states is −9.71 eV, and the next band begins 0.30 eV above that.", "The rest of the states lies in shells that aren't named, such as most elements' outer s, or in no orbital, as between the atoms. At the conduction-band bottom it is so large that the named shells are a poor description. Most metals' empty p shells aren't projected on, so their neighbours' counts and shares take in part of that weight."]}, "run_times": {"this_property": ["Our DFT code, r²SCAN single point with density of states, 2 runs (20 atoms, 80 k-points, 616-point k-mesh for the density of states): 1.7 min each on 16 vCPUs (AMD EPYC).", "Of these, the runs added for the analysis of the shells (methods run: r²SCAN) used 27 vCPU-minutes.", "Of these, the runs added for the analysis of the band edges (methods run: r²SCAN) used 28 vCPU-minutes.", "A calculation may also rest on runs that weren't added for it."]}}